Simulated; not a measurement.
{"formula": "Pd3Al2", "space_group": "P6_3/mmc", "property": "Bader charges", "method": {"name": "r²SCAN, with Bader's analysis of the density", "program": "our DFT code", "known_error": "In our tests on over 100 crystals, our DFT code's and VASP's mean charges of an element differed by 0.01 e in the median, and by about 0.3 e at most, in perchlorates, where our DFT code's match a calculation with all the electrons."}, "notes": ["Sites are numbered by element in the order of the structure's list, and are given only where an element's atoms differ by 0.05 e or more.", "A Bader charge is not an oxidation state: in a salt it's usually smaller, and in an alloy it also counts how the atoms share the space.", "Our own script averages the atoms' charges, and gives any maximum of the density on a bond between two like atoms of a non-metal or metalloid to those atoms.", "Electrons between the atoms, as in an electride, count as an atom's unless the density has a maximum there."], "caution": "The crystal's structure or ground state is in some doubt; see the notes after the results.", "structure": {"cell": {"a": 5.411, "c": 12.767}, "sites": [["Pd", "12k", 0.1662, 0.3324, 0.095], ["Al", "2b", 0, 0, 0.25], ["Al", "2c", "1/3", "2/3", 0.25], ["Al", "4f", "1/3", "2/3", 0.5752]], "relaxed_in": "r²SCAN", "starting_structure": "a guess, made by putting other elements into a known structure and scaling its cell"}, "values": {"mean_charges_e": {"Pd": -1.16, "Al": 1.74}, "charges_of_unlike_sites_e": {"Al1": 1.87, "Al2": 1.91, "Al3": 1.58}, "mean_basin_volumes_Å3": {"Pd": 21.1, "Al": 8.9}}, "ground_state": {"method": "r²SCAN", "program": "our DFT code", "energy_above_hull_meV_per_atom": 159, "magnetic_order": "none"}, "notes_on_the_results": {"notes": ["The remaining notes are on the crystal's structure and ground state.", "Another structure of this formula, one from Alexandria in space group I4/mmm, lies 141 meV per atom below the crystal."]}, "run_times": {"this_property": ["Our DFT code, r²SCAN single point with Bader charges (20 atoms, 324 k-points): 21 s on 16 vCPUs (Intel Xeon)."]}}